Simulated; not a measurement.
{"formula": "Mn2CrO4", "space_group": "C2/c", "property": "a calculation that gave no result", "of": {"calculation": "magnetocrystalline anisotropy", "settings": {"functional": "r2SCAN", "self-consistent": false}}, "method": {"name": "magnetocrystalline anisotropy, for the crystal as relaxed in r²SCAN+U (U = 1.7 eV on Mn and 1 eV on Cr)", "program": "dft"}, "notes": ["The remaining notes are on the crystal's structure and ground state.", "In our tests on oxides, the gap in r²SCAN with a U missed measured ones by 0.5 eV on average, and was about as often too wide as too narrow.", "r²SCAN+U can choose the wrong magnetic order, or give one to a crystal that really has none."], "structure": {"cell": {"a": 8.242, "b": 8.425, "c": 5.975, "beta": 132.25}, "sites": [["Mn", "4c", 0.25, 0.25, 0], ["Mn", "4e", 0, 0.3809, 0.25], ["Cr", "4a", 0, 0, 0], ["O", "8f", 0.0181, 0.2354, -0.001], ["O", "8f", 0.2201, 0.0154, 0.954]], "relaxed_in": "r²SCAN+U (U = 1.7 eV on Mn and 1 eV on Cr)", "starting_structure": "a calculated one from the Materials Project"}, "ground_state": {"method": "r²SCAN+U", "program": "dft", "energy_above_hull_meV_per_atom": 7, "magnetic_order": "antiferromagnetic"}, "notes_on_the_results": {"notes": ["The anisotropy is not settled, since the spins' response to spin–orbit coupling comes out unstable. An unstable response may be the method's fault, or the calculated collinear order may be no minimum."]}, "run_times": {"this_calculation": ["r²SCAN single point with force-theorem magnetic anisotropy, stopped by an error, 3 runs (14 atoms, 60 k-points, spin-polarised): 40 to 55 s each on 16 vCPUs (AMD EPYC), summing to 2.3 min."]}}